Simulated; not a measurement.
{"series": "A film of tetragonal (P4mm) PbTiO₃ (001), 17 cation planes thick, at the polar bulk's lattice, between Ru-ended RuAl(001) electrodes", "what_changes": "the film's endings", "about": "These values are gathered from the members' own records, and the series may have further members that aren't given here. A pair of members is compared in the methods that have both. The methods disagree on it if two put it in opposite orders, each by more than any stated margin, and it's otherwise too close to tell if one is within that margin. Signs are counted likewise. A percentage is null where the mean size is within the margin. Agreement between methods doesn't show that they're right.", "quantities": [{"quantity": "the electron barrier at the top electrode, with the polarisation pointing towards it, with HSE06's band edges, in eV", "methods_and_checks": ["Each is a shorted, periodic stack at 0 K, relaxed in r²SCAN+rVV10 in VASP from one domain, with interfaces that the learned potential PET-MAD proposed. The other methods are single points on that structure. The electrodes are strained onto the film, by amounts and in cells that can differ between members. An alloy is one ordered arrangement. A stack with an electrode of pure Fe, Co or Ni has collinear spin, and any other has no spin, even if it's magnetic. A barrier is the distance from the Fermi level to the film's band edge, extrapolated to its outermost cations along the straight line of the electrostatic potential at its middle's atoms, whose slope is the field. In a polar (001) fluorite that line is fitted with a tail from each face, which falls to 31% a plane, so its field is the one that the middle would have without the faces' distortions. The values with HSE06's edges are r²SCAN+rVV10's, moved by HSE06's shift of the edge in the film's bulk, so for one bulk their changes are r²SCAN+rVV10's own. These ideal interfaces miss our marks against measured ones, which are rough, oxidised and full of defects. Our 52 barriers with HSE06's edges are a mean of 0.6 eV (28%) off, counting three that we couldn't calculate as wholly wrong, and their changes between electrodes 0.47 eV (94%), with 71% of signs right. In GaN the Fermi level always came out too near the valence band, by up to 1.2 eV. In our own tests, HSE06 in the whole stack differed from its edges alone by a mean of 0.15 eV, and by up to 0.7 (25%). An electrode twice as thick moved two stacks' barriers by up to 0.07 eV (3%), and Quantum ESPRESSO matched VASP's PBEsol barriers to a mean of 0.01 eV (under 1%). Faces of nearly the same energy can have very different barriers, and the search can miss a lower one. Between HfO₂, Hf₀.₅Zr₀.₅O₂ and ZrO₂ on one electrode, beyond the usual shift between those films, 30% of the barriers differed by over 0.25 eV (14% of their mean), and the worst by 2.5 eV, which can reverse the change on switching. So such a difference may come from the face that was found, and not from the film or electrode."], "members": [{"member": "ending in PbO", "note": "It has doubts on a band edge that may pin a lower method.", "HSE06's edges on r²SCAN+rVV10's line-up": 1.11}, {"member": "ending in TiO₂", "note": "It has doubts on the k-mesh. "}]}, {"quantity": "the electron barrier at the top electrode, with the polarisation pointing towards it, in eV", "methods_and_checks": ["Each is a shorted, periodic stack at 0 K, relaxed in r²SCAN+rVV10 in VASP from one domain, with interfaces that the learned potential PET-MAD proposed. The other methods are single points on that structure. The electrodes are strained onto the film, by amounts and in cells that can differ between members. An alloy is one ordered arrangement. A stack with an electrode of pure Fe, Co or Ni has collinear spin, and any other has no spin, even if it's magnetic. A barrier is the distance from the Fermi level to the film's band edge, extrapolated to its outermost cations along the straight line of the electrostatic potential at its middle's atoms, whose slope is the field. In a polar (001) fluorite that line is fitted with a tail from each face, which falls to 31% a plane, so its field is the one that the middle would have without the faces' distortions. These ideal interfaces miss our marks against measured ones, which are rough, oxidised and full of defects. Our 52 barriers with HSE06's edges are a mean of 0.6 eV (28%) off, counting three that we couldn't calculate as wholly wrong, and their changes between electrodes 0.47 eV (94%), with 71% of signs right. In GaN the Fermi level always came out too near the valence band, by up to 1.2 eV. In our own tests, HSE06 in the whole stack differed from its edges alone by a mean of 0.15 eV, and by up to 0.7 (25%). An electrode twice as thick moved two stacks' barriers by up to 0.07 eV (3%), and Quantum ESPRESSO matched VASP's PBEsol barriers to a mean of 0.01 eV (under 1%). Faces of nearly the same energy can have very different barriers, and the search can miss a lower one. Between HfO₂, Hf₀.₅Zr₀.₅O₂ and ZrO₂ on one electrode, beyond the usual shift between those films, 30% of the barriers differed by over 0.25 eV (14% of their mean), and the worst by 2.5 eV, which can reverse the change on switching. So such a difference may come from the face that was found, and not from the film or electrode."], "members": [{"member": "ending in PbO", "note": "It has doubts on a band edge that may pin a lower method.", "r²SCAN+rVV10": 0.59, "PBEsol": 0.45, "LDA": 0.39, "RPBE": 0.46, "TASK": 0.69}, {"member": "ending in TiO₂", "note": "It has doubts on the k-mesh. ", "r²SCAN+rVV10": -0.28, "PBEsol": -0.27, "LDA": -0.26, "RPBE": -0.27, "TASK": -0.29}], "agreement": {"margin": 0.05, "all methods": {"on_each_member's_sign": {"agree": 2, "disagree": 0}, "on_each_pair's_order": {"agree": 1, "disagree": 0}}, "PBEsol against r²SCAN+rVV10": {"on_each_member's_sign": {"agree": 2, "disagree": 0}, "on_each_pair's_order": {"agree": 1, "disagree": 0}, "mean_difference": -0.065, "mean_absolute_difference_as_percent_of_the_mean_size": 17.2, "mean_absolute_difference_in_changes_between_members_as_percent_of_their_mean_size": 17.2}, "LDA against r²SCAN+rVV10": {"on_each_member's_sign": {"agree": 2, "disagree": 0}, "on_each_pair's_order": {"agree": 1, "disagree": 0}, "mean_difference": -0.09, "mean_absolute_difference_as_percent_of_the_mean_size": 25.3, "mean_absolute_difference_in_changes_between_members_as_percent_of_their_mean_size": 25.3}, "RPBE against r²SCAN+rVV10": {"on_each_member's_sign": {"agree": 2, "disagree": 0}, "on_each_pair's_order": {"agree": 1, "disagree": 0}, "mean_difference": -0.06, "mean_absolute_difference_as_percent_of_the_mean_size": 16.1, "mean_absolute_difference_in_changes_between_members_as_percent_of_their_mean_size": 16.1}, "TASK against r²SCAN+rVV10": {"on_each_member's_sign": {"agree": 2, "disagree": 0}, "on_each_pair's_order": {"agree": 1, "disagree": 0}, "mean_difference": 0.045, "mean_absolute_difference_as_percent_of_the_mean_size": 12.6, "mean_absolute_difference_in_changes_between_members_as_percent_of_their_mean_size": 12.6}}}, {"quantity": "the electron barrier at the top electrode, with the polarisation pointing away from it, with HSE06's band edges, in eV", "methods_and_checks": ["Each is a shorted, periodic stack at 0 K, relaxed in r²SCAN+rVV10 in VASP from one domain, with interfaces that the learned potential PET-MAD proposed. The other methods are single points on that structure. The electrodes are strained onto the film, by amounts and in cells that can differ between members. An alloy is one ordered arrangement. A stack with an electrode of pure Fe, Co or Ni has collinear spin, and any other has no spin, even if it's magnetic. A barrier is the distance from the Fermi level to the film's band edge, extrapolated to its outermost cations along the straight line of the electrostatic potential at its middle's atoms, whose slope is the field. In a polar (001) fluorite that line is fitted with a tail from each face, which falls to 31% a plane, so its field is the one that the middle would have without the faces' distortions. The values with HSE06's edges are r²SCAN+rVV10's, moved by HSE06's shift of the edge in the film's bulk, so for one bulk their changes are r²SCAN+rVV10's own. These ideal interfaces miss our marks against measured ones, which are rough, oxidised and full of defects. Our 52 barriers with HSE06's edges are a mean of 0.6 eV (28%) off, counting three that we couldn't calculate as wholly wrong, and their changes between electrodes 0.47 eV (94%), with 71% of signs right. In GaN the Fermi level always came out too near the valence band, by up to 1.2 eV. In our own tests, HSE06 in the whole stack differed from its edges alone by a mean of 0.15 eV, and by up to 0.7 (25%). An electrode twice as thick moved two stacks' barriers by up to 0.07 eV (3%), and Quantum ESPRESSO matched VASP's PBEsol barriers to a mean of 0.01 eV (under 1%). Faces of nearly the same energy can have very different barriers, and the search can miss a lower one. Between HfO₂, Hf₀.₅Zr₀.₅O₂ and ZrO₂ on one electrode, beyond the usual shift between those films, 30% of the barriers differed by over 0.25 eV (14% of their mean), and the worst by 2.5 eV, which can reverse the change on switching. So such a difference may come from the face that was found, and not from the film or electrode."], "members": [{"member": "ending in PbO", "note": "It has doubts on a band edge that may pin a lower method.", "HSE06's edges on r²SCAN+rVV10's line-up": 0.92}, {"member": "ending in TiO₂", "note": "It has doubts on the k-mesh. ", "HSE06's edges on r²SCAN+rVV10's line-up": 1.18}]}, {"quantity": "the electron barrier at the top electrode, with the polarisation pointing away from it, in eV", "methods_and_checks": ["Each is a shorted, periodic stack at 0 K, relaxed in r²SCAN+rVV10 in VASP from one domain, with interfaces that the learned potential PET-MAD proposed. The other methods are single points on that structure. The electrodes are strained onto the film, by amounts and in cells that can differ between members. An alloy is one ordered arrangement. A stack with an electrode of pure Fe, Co or Ni has collinear spin, and any other has no spin, even if it's magnetic. A barrier is the distance from the Fermi level to the film's band edge, extrapolated to its outermost cations along the straight line of the electrostatic potential at its middle's atoms, whose slope is the field. In a polar (001) fluorite that line is fitted with a tail from each face, which falls to 31% a plane, so its field is the one that the middle would have without the faces' distortions. These ideal interfaces miss our marks against measured ones, which are rough, oxidised and full of defects. Our 52 barriers with HSE06's edges are a mean of 0.6 eV (28%) off, counting three that we couldn't calculate as wholly wrong, and their changes between electrodes 0.47 eV (94%), with 71% of signs right. In GaN the Fermi level always came out too near the valence band, by up to 1.2 eV. In our own tests, HSE06 in the whole stack differed from its edges alone by a mean of 0.15 eV, and by up to 0.7 (25%). An electrode twice as thick moved two stacks' barriers by up to 0.07 eV (3%), and Quantum ESPRESSO matched VASP's PBEsol barriers to a mean of 0.01 eV (under 1%). Faces of nearly the same energy can have very different barriers, and the search can miss a lower one. Between HfO₂, Hf₀.₅Zr₀.₅O₂ and ZrO₂ on one electrode, beyond the usual shift between those films, 30% of the barriers differed by over 0.25 eV (14% of their mean), and the worst by 2.5 eV, which can reverse the change on switching. So such a difference may come from the face that was found, and not from the film or electrode."], "members": [{"member": "ending in PbO", "note": "It has doubts on a band edge that may pin a lower method.", "r²SCAN+rVV10": 0.4, "PBEsol": 0.32, "LDA": 0.28, "RPBE": 0.34, "TASK": 0.51}, {"member": "ending in TiO₂", "note": "It has doubts on the k-mesh. ", "r²SCAN+rVV10": 0.65, "PBEsol": 0.48, "LDA": 0.44, "RPBE": 0.52, "TASK": 0.83}], "agreement": {"margin": 0.05, "all methods": {"on_each_member's_sign": {"agree": 2, "disagree": 0}, "on_each_pair's_order": {"agree": 1, "disagree": 0}}, "PBEsol against r²SCAN+rVV10": {"on_each_member's_sign": {"agree": 2, "disagree": 0}, "on_each_pair's_order": {"agree": 1, "disagree": 0}, "mean_difference": -0.125, "mean_absolute_difference_as_percent_of_the_mean_size": 23.8, "mean_absolute_difference_in_changes_between_members_as_percent_of_their_mean_size": 36.0}, "LDA against r²SCAN+rVV10": {"on_each_member's_sign": {"agree": 2, "disagree": 0}, "on_each_pair's_order": {"agree": 1, "disagree": 0}, "mean_difference": -0.165, "mean_absolute_difference_as_percent_of_the_mean_size": 31.4, "mean_absolute_difference_in_changes_between_members_as_percent_of_their_mean_size": 36.0}, "RPBE against r²SCAN+rVV10": {"on_each_member's_sign": {"agree": 2, "disagree": 0}, "on_each_pair's_order": {"agree": 1, "disagree": 0}, "mean_difference": -0.095, "mean_absolute_difference_as_percent_of_the_mean_size": 18.1, "mean_absolute_difference_in_changes_between_members_as_percent_of_their_mean_size": 28.0}, "TASK against r²SCAN+rVV10": {"on_each_member's_sign": {"agree": 2, "disagree": 0}, "on_each_pair's_order": {"agree": 1, "disagree": 0}, "mean_difference": 0.145, "mean_absolute_difference_as_percent_of_the_mean_size": 27.6, "mean_absolute_difference_in_changes_between_members_as_percent_of_their_mean_size": 28.0}}}, {"quantity": "the upward polarisation in the film's middle, as a share of the bulk's at the same strain, after relaxing from the upward state", "methods_and_checks": ["Each is a shorted, periodic stack at 0 K, relaxed in r²SCAN+rVV10 in VASP from one domain, with interfaces that the learned potential PET-MAD proposed. The other methods are single points on that structure. The electrodes are strained onto the film, by amounts and in cells that can differ between members. An alloy is one ordered arrangement. A stack with an electrode of pure Fe, Co or Ni has collinear spin, and any other has no spin, even if it's magnetic. The barriers' changes on switching also miss our mark. Eight are a mean of 0.7 eV (130%) from measured ones, which is worse than guessing no change. SrRuO₃'s screening length on BaTiO₃ is 2.1 and 3.4 times two measured ones. An electrode twice as thick moved two stacks' changes by 0.05 eV (14 and 10%). Faces of nearly the same energy can have very different barriers, and the search can miss a lower one. Between HfO₂, Hf₀.₅Zr₀.₅O₂ and ZrO₂ on one electrode, beyond the usual shift between those films, 30% of the barriers differed by over 0.25 eV (14% of their mean), and the worst by 2.5 eV, which can reverse the change on switching. So such a difference may come from the face that was found, and not from the film or electrode."], "members": [{"member": "ending in PbO", "note": "It has doubts on a band edge that may pin a lower method.", "r²SCAN+rVV10": 1.04}, {"member": "ending in TiO₂", "note": "It has doubts on the k-mesh. ", "r²SCAN+rVV10": 0.83}]}, {"quantity": "the top electrode's electron barrier with the polarisation pointing away from it, less that with it pointing towards it, in eV", "methods_and_checks": ["Each is a shorted, periodic stack at 0 K, relaxed in r²SCAN+rVV10 in VASP from one domain, with interfaces that the learned potential PET-MAD proposed. The other methods are single points on that structure. The electrodes are strained onto the film, by amounts and in cells that can differ between members. An alloy is one ordered arrangement. A stack with an electrode of pure Fe, Co or Ni has collinear spin, and any other has no spin, even if it's magnetic. A barrier is the distance from the Fermi level to the film's band edge, extrapolated to its outermost cations along the straight line of the electrostatic potential at its middle's atoms, whose slope is the field. In a polar (001) fluorite that line is fitted with a tail from each face, which falls to 31% a plane, so its field is the one that the middle would have without the faces' distortions. A cubic electrode on a perovskite starts from one registry in both polarities, and otherwise each polarity has its own lowest interfaces. A change in their bonding can outweigh the imperfect screening, and reverse the sign. The barriers' changes on switching also miss our mark. Eight are a mean of 0.7 eV (130%) from measured ones, which is worse than guessing no change. SrRuO₃'s screening length on BaTiO₃ is 2.1 and 3.4 times two measured ones. An electrode twice as thick moved two stacks' changes by 0.05 eV (14 and 10%). Faces of nearly the same energy can have very different barriers, and the search can miss a lower one. Between HfO₂, Hf₀.₅Zr₀.₅O₂ and ZrO₂ on one electrode, beyond the usual shift between those films, 30% of the barriers differed by over 0.25 eV (14% of their mean), and the worst by 2.5 eV, which can reverse the change on switching. So such a difference may come from the face that was found, and not from the film or electrode."]}, {"quantity": "the top electrode's effective screening length, in Å", "methods_and_checks": ["Each is a shorted, periodic stack at 0 K, relaxed in r²SCAN+rVV10 in VASP from one domain, with interfaces that the learned potential PET-MAD proposed. The other methods are single points on that structure. The electrodes are strained onto the film, by amounts and in cells that can differ between members. An alloy is one ordered arrangement. A stack with an electrode of pure Fe, Co or Ni has collinear spin, and any other has no spin, even if it's magnetic. A barrier is the distance from the Fermi level to the film's band edge, extrapolated to its outermost cations along the straight line of the electrostatic potential at its middle's atoms, whose slope is the field. In a polar (001) fluorite that line is fitted with a tail from each face, which falls to 31% a plane, so its field is the one that the middle would have without the faces' distortions. The effective screening length is ε₀ times the barrier's change on switching, over the displacement field's. A cubic electrode on a perovskite starts from one registry in both polarities, and otherwise each polarity has its own lowest interfaces. A change in their bonding can outweigh the imperfect screening, and reverse the sign. The barriers' changes on switching also miss our mark. Eight are a mean of 0.7 eV (130%) from measured ones, which is worse than guessing no change. SrRuO₃'s screening length on BaTiO₃ is 2.1 and 3.4 times two measured ones. An electrode twice as thick moved two stacks' changes by 0.05 eV (14 and 10%). Faces of nearly the same energy can have very different barriers, and the search can miss a lower one. Between HfO₂, Hf₀.₅Zr₀.₅O₂ and ZrO₂ on one electrode, beyond the usual shift between those films, 30% of the barriers differed by over 0.25 eV (14% of their mean), and the worst by 2.5 eV, which can reverse the change on switching. So such a difference may come from the face that was found, and not from the film or electrode."]}, {"quantity": "the field along the polarisation, in MV/cm", "methods_and_checks": ["Each is a shorted, periodic stack at 0 K, relaxed in r²SCAN+rVV10 in VASP from one domain, with interfaces that the learned potential PET-MAD proposed. The other methods are single points on that structure. The electrodes are strained onto the film, by amounts and in cells that can differ between members. An alloy is one ordered arrangement. A stack with an electrode of pure Fe, Co or Ni has collinear spin, and any other has no spin, even if it's magnetic. A barrier is the distance from the Fermi level to the film's band edge, extrapolated to its outermost cations along the straight line of the electrostatic potential at its middle's atoms, whose slope is the field. In a polar (001) fluorite that line is fitted with a tail from each face, which falls to 31% a plane, so its field is the one that the middle would have without the faces' distortions. A cubic electrode on a perovskite starts from one registry in both polarities, and otherwise each polarity has its own lowest interfaces. A change in their bonding can outweigh the imperfect screening, and reverse the sign. The barriers' changes on switching also miss our mark. Eight are a mean of 0.7 eV (130%) from measured ones, which is worse than guessing no change. SrRuO₃'s screening length on BaTiO₃ is 2.1 and 3.4 times two measured ones. An electrode twice as thick moved two stacks' changes by 0.05 eV (14 and 10%). Faces of nearly the same energy can have very different barriers, and the search can miss a lower one. Between HfO₂, Hf₀.₅Zr₀.₅O₂ and ZrO₂ on one electrode, beyond the usual shift between those films, 30% of the barriers differed by over 0.25 eV (14% of their mean), and the worst by 2.5 eV, which can reverse the change on switching. So such a difference may come from the face that was found, and not from the film or electrode."]}]}